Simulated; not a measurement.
{"formula": "EuCl4", "space_group": "C2/m", "property": "magnetic ground state among collinear orders", "method": {"name": "r²SCAN+rVV10", "program": "dft", "known_error": "On compounds whose moments are Eu's in our tests, it told rightly whether a magnet has a net moment or is an antiferromagnet in 40 of 65, gave a net moment to 25 of the 51 antiferromagnets, and gave moments to all 6 that have no magnetic order. Its competing phases and elements may have used any of our builds. Put on one zero, their energies agreed within 0.13 meV per atom in nine of ten, but about one magnetic run in fifty ended in another state."}, "notes": ["The moments are spins alone, and a site's is that within a sphere whose radius is about 0.4 of its atom's shortest bond.", "A label such as Cl1 counts that element's sites, in the structure's order.", "The polarisation is averaged over about 0.1 eV.", "r²SCAN can make the volume of a compound of divalent Eu 5% too small. It also binds trivalent Eu too weakly, by about 0.6 eV for each Eu atom beyond its usual error, in our test against measurement."], "caution": "Some of these results are doubtful; see the notes after them.", "structure": {"cell": {"a": 7.313, "b": 12.792, "c": 6.934, "beta": 98.71}, "sites": [["Eu", "4g", 0, 0.1682, 0], ["Cl", "4i", 0.0682, 0, 0.777], ["Cl", "4i", 0.388, 0, 0.5664], ["Cl", "8j", 0.1682, 0.2991, 0.776]], "relaxed_in": "r²SCAN+rVV10", "starting_structure": "a calculated one from the Alexandria database"}, "values": {"magnetic_order": "ferromagnetic", "kind_of_order_is_decided_in_this_method": false, "net_moment_μB_per_formula_unit": 6.0, "magnetisation_T": 0.44, "site_moments_μB": {"Eu": 6.2, "Cl1": -0.06, "Cl2": -0.06, "Cl3": -0.07}, "spin_polarisation_at_fermi_level_percent": 97, "whole_band_gap_of_the_insulating_spin_eV": 3.64, "list_of_orders": [{"order": "parallel spins", "energy_meV_per_magnetic_atom": 0}, {"order": "spins opposed in none of the Eu–Eu pairs at 4.21 Å, none at 4.30 Å and all at 6.93 Å", "energy_meV_per_magnetic_atom": 3.7}, {"order": "spins opposed in none of the Eu–Eu pairs at 4.21 Å, all at 4.30 Å and all at 6.93 Å", "energy_meV_per_magnetic_atom": 5.5}, {"order": "spins opposed in half of the Eu–Eu pairs at 4.21 Å, none at 4.30 Å and all at 6.93 Å", "energy_meV_per_magnetic_atom": 5.5}, {"order": "spins opposed in all of the Eu–Eu pairs at 4.21 Å, all at 4.30 Å and all at 6.93 Å", "energy_meV_per_magnetic_atom": 5.7}]}, "ground_state": {"method": "r²SCAN+rVV10", "program": "dft", "energy_above_hull_meV_per_atom": 112}, "notes_on_the_results": {"notes": ["By their coarse meshes of k-points, the list's energies can be several meV off.", "The crystal's relaxation moved far from the starting structure.", "Its Eu has a moment of about 6 μB, which marks it as trivalent, or nearly so. The real trivalent ion has no moment in its ground state, since its orbital moment, which is left out here, cancels its spin. r²SCAN+rVV10 also puts its one empty majority-spin 4f level at or just above the Fermi level, which closes any real gap or makes it far too narrow.", "The magnetic order is undecided, since the lowest states are too close to rank with confidence. One of them has opposed spins and no net moment, and the values are for another.", "This is the lowest state found from 17 collinear starts. The list's distances and energies, per Eu, are from rougher runs with fewer k-points, on the structure relaxed from parallel spins. With the two compared states relaxed and with the full k-points, the best other state lies 3.7 meV per Eu higher. The list leaves out further states, from +5.6 up.", "It is a half-metal, with its gap in the minority spin. r²SCAN puts europium's filled 4f states too high, which often closes a gap, and then makes its magnetic order and spin polarisation unreliable. In that functional the crystal's electrons nearly fill whole bands, so the real one may well be a semiconductor.", "r²SCAN+rVV10 can choose the wrong magnetic order in a metal."]}}